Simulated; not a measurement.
{"formula": "PtTiO4", "space_group": "I4_1md", "property": "dielectric response", "method": {"name": "r²SCAN perturbation theory, at 0 K", "program": "dft"}, "notes": ["In our tests on crystals that have gaps under 1.5 eV and no Pb or Bi, the electronic permittivity was up to 40% off.", "The indices and the reflectance, at normal incidence, hold well below the gap and above the vibrations, and the polarisability is by Clausius and Mossotti's relation. A single permittivity is a mean over directions, and the single index and the reflectance follow from the mean electronic permittivity. The principal indices are listed lowest first, and the birefringence is their spread.", "Tensors have x along a and y in the plane of a and b, and a Born tensor is that of the atom at its site's listed position, with a row for each direction of the field. An element's sites are numbered in the structure's order.", "The listed frequencies are harmonic, at Γ and transverse, with each degenerate set given once. Stability away from Γ wasn't calculated.", "The static permittivity is for a cell that keeps its shape, so it leaves out any part from a piezoelectric strain.", "The values leave out spin–orbit coupling."], "caution": "Some of these results are doubtful; see the notes after them.", "structure": {"cell": {"a": 6.497, "c": 6.086}, "sites": [["Pt", "4a", 0, 0, 0], ["Ti", "4a", 0, 0, 0.4932], ["O", "8b", 0, 0.3052, 0.5048], ["O", "8b", 0, 0.3063, 0.9893]], "relaxed_in": "r²SCAN", "starting_structure": "a calculated one from the Alexandria database"}, "values": {"static_permittivity": 36.2, "electronic_permittivity": 8.42, "ionic_permittivity": 27.8, "refractive_index": 2.9, "principal_refractive_indices": [2.816, 2.816, 3.069], "birefringence": 0.253, "reflectance_below_the_gap": 0.238, "electronic_polarisability_Å3_per_formula_unit": 10.9, "static_permittivity_tensor": [[41.1, 0, 0], [0, 41.1, 0], [0, 0, 26.4]], "electronic_permittivity_tensor": [[7.93, 0, 0], [0, 7.93, 0], [0, 0, 9.42]], "born_charges_e": [{"site": "Pt", "mean": 2.73, "tensor": [[1.58, 0, 0], [0, 3.51, 0], [0, 0, 3.11]]}, {"site": "Ti", "mean": 6.76, "tensor": [[5.34, 0, 0], [0, 6.96, 0], [0, 0, 7.99]]}, {"site": "O1", "mean": -2.67, "tensor": [[-0.85, 0, 0], [0, -3.95, -0.29], [0, -0.23, -3.2]]}, {"site": "O2", "mean": -2.08, "tensor": [[-0.78, 0, 0], [0, -3.12, 0.44], [0, 0.1, -2.35]]}], "infrared_active_frequencies_cm-1": [113, 201, 247, 277, 310, 336, 482, 504, 524, 570, 594, 625, 653, 754], "permittivity_that_each_adds": [13.0, 4.15, 1.71, 3.21, 0.31, 0.73, 2.15, 0.39, 0.27, 0.22, 1.05, 0.5, 0.0, 0.07], "other_optical_frequencies_cm-1": [107, 169, 273, 280, 292, 367, 539, 601, 714, 772], "highest_polar_longitudinal_frequency_cm-1": 779}, "ground_state": {"method": "r²SCAN", "program": "dft", "energy_above_hull_meV_per_atom": 18, "magnetic_order": "none"}, "notes_on_the_results": {"notes": ["The k-mesh may be coarse for the vibrations. It wasn't refined further, since a small error in their forces would change the static permittivity by under 4%.", "The least direct gap is only 1.06 eV in r²SCAN, whose gaps are usually too narrow, so the electronic permittivity and the figures that grow with it may be too large. In our tests r²SCAN's ε∞ was 7% above measurement in GaAs, but 29% in Cu₂O, whose band edge has d states.", "Of the 27.8 that the ions add to the mean permittivity, 13.0 comes from the vibration at 113 cm⁻¹ (kinetic energy 50% Ti, 36% Pt and 15% O), 4.15 from that at 201 cm⁻¹ (43% Ti, 41% Pt and 16% O) and 3.21 from that at 277 cm⁻¹ (74% Ti, 14% Pt and 11% O). The polar vibrations' mean frequency, weighted by what each adds and taken over inverse squares, is 151 cm⁻¹.", "The lowest optical vibration's kinetic energy is 100% O, and the highest one's 100% O.", "The remaining notes are on the crystal's structure and ground state.", "In our tests on compounds of Rh, Ir, Pd, Pt or Au with oxygen or a halogen, so narrow a gap in r²SCAN was typically 45 to 65% narrower than HSE06's, which may itself be too wide."], "on_the_method": {"known_error": "In our tests against measurements, in r²SCAN, electronic permittivities over 5, in transition metals' compounds, were typically 16% too high (12 crystals), and static ones from 20 to 40 were 16% off (20, mostly measured at room temperature)."}}, "run_times": {"this_property": ["r²SCAN DFPT Γ-point phonons, permittivity and Born charges with their ground state (12 atoms, 192 k-points, further k-points of its own for the field's response): 30 s on 16 vCPUs (AMD EPYC)."]}}